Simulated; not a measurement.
{"subject": "ZnO with Bi on 1.39% of the Zn sites (5.9×10²⁰ cm⁻³)", "series": ["Dopants on 1.39% of the Zn sites of ZnO (5.9×10²⁰ cm⁻³)", "Bi on Zn in ZnO"], "host": {"name": "ZnO", "space_group": "P6_3mc", "conventional_vectors_ang": {"a": [3.235, 0.0, 0.0], "b": [-1.618, 2.802, 0.0], "c": [0.0, 0.0, 5.212]}, "about": "Its lattice was relaxed beforehand in our DFT code, with r²SCAN.", "conduction_edge_at": "Γ", "valence_edge_at": "Γ"}, "cell": {"about": "One neutral dopant in a periodic cell with the undoped lattice, so the dopants form an ordered array, all of them substitutional, with no pairs, clusters or compensating defects. It doesn't show whether so much can be dissolved, or how much of it would be active in a real sample. In particular, one neutral dopant can't form a negative DX centre by taking another's electron.", "formula": "Zn71O72Bi", "nearest_dopants_apart_ang": 11.2, "vectors_ang": [[-9.706, -5.604, 0.0], [-9.706, 5.604, 0.0], [0.0, 0.0, -15.635]]}, "structure": {"method": "r²SCAN in VASP 6.6.1 (our patched build), on a k-mesh of 3×3×3, through Γ, with our own optimiser. PBEsol first relaxed 6 starts with no symmetry in a cell of 72 atoms: the dopant on its site, with its neighbours moved out or in, with a bond broken in either of two ways, and shaken. r²SCAN then relaxed the lowest few there, each with the symmetry that it nearly had, and the best once more with no symmetry and a bond stretched. That search was repeated in a cell of 32 atoms, where free electrons cost more, and its best form, if new, was tried too. The lowest, and up to five others that might be lower at this concentration, were then relaxed in this cell. A form with less symmetry is taken only if it's lower by about 0.03 eV. In r²SCAN, a dopant whose valence differs from the replaced atom's began with a moment, and unless one is given lost it, or was lower without it. A hybrid's own relaxation, which wasn't run, might trap a carrier that this leaves free.", "known_error": "The search can miss a lower form for a dopant with two or more spare electrons. ", "site": "Zn site, beside 4 O", "point_group": "3m", "keeps_the_site's_symmetry": true, "dopant's_move_ang": 0.01, "bonds_ang": ["O 2.206", "O 2.206", "O 2.206", "O 2.237"], "the_replaced_atom's_bonds_ang": ["O 1.971", "O 1.971", "O 1.971", "O 1.978"], "atoms_near_the_dopant_ang": ["Bi 0.000 0.000 0.000", "O -1.801 -1.040 -0.736", "O 0.000 2.080 -0.736", "O 1.801 -1.040 -0.736", "O 0.000 0.000 2.237", "O 0.000 0.000 -3.178", "Zn -1.683 -0.972 2.712", "Zn 0.000 1.944 2.712", "Zn 1.683 -0.972 2.712", "Zn -3.340 -0.005 -0.008", "Zn 1.674 -2.890 -0.008", "Zn -1.674 -2.890 -0.008", "Zn 1.665 2.895 -0.008", "Zn -1.665 2.895 -0.008", "Zn 3.340 -0.005 -0.008", "Zn -1.674 -0.967 -2.741", "Zn 0.000 1.933 -2.741", "Zn 1.674 -0.967 -2.741", "O 0.000 -3.698 -0.642", "O 3.203 1.849 -0.642", "O -3.203 1.849 -0.642", "O -3.225 -0.008 1.959", "O 1.619 -2.789 1.959", "O -1.619 -2.789 1.959", "O 1.605 2.797 1.959", "O -1.606 2.797 1.959", "O 3.225 -0.008 1.959"]}, "lattice_strain": {"method": "r²SCAN in VASP 6.6.1 (our patched build): the doped cell's stress, less the undoped cell's and corrected for the plane waves' cutoff and the forces left on its atoms, over the host's stiffness. This is the strain that would free the cell, to first order, averaged over the dopant's orientations. It includes the free carriers' own effect. The bands below are at the undoped lattice, and the gap's further change is the undoped host's under this strain, in r²SCAN.", "known_error": "Against measured lattices, for 17 dopants in Si, Ge, diamond, GaAs, GaSb and two oxides, the median error in the strain over the dopants' density was 0.25 Å³, or 9%, with every sign right, which passed our check. In those oxides, Nb's in SrTiO₃ was 1% too large, and Sn's in In₂O₃ 37% too small. It has no layered host.", "mean_linear_strain_percent": 0.316, "by_axis_percent": {"across c": 0.277, "along c": 0.394}, "linear_strain_over_the_dopants'_density_ang3": 5.37, "gap's_further_change_eV": -0.016}, "bands": {"method": "Each method is a self-consistent run in VASP 6.6.1 (our patched build) on the structure above, with a Gaussian smearing of 0.08 eV and no spin–orbit coupling. Our own script unfolds its orbitals by projecting them on the host's Bloch states. A doped cell's band edge is where most of the weight of the host's edge state has gone, so the dopant's own states may lie in the gap beyond it. Where the dopant splits degenerate states, an edge or valley is the mean of those that fold onto one k-point of the cell. Changes are from the same cell with no dopant, and an edge's own shift is against the mean potential at the cores of the host's atoms beyond the dopant's neighbours. A share on an atom is that of the weight within all the atoms' spheres. Carriers count as free where over half of their orbital (or 35%, if that gives a whole number of them) lies on the host's few states nearest the edge, or nearly all on its nearest dozen, and the edge itself holds some. Two filled orbitals that share one such state evenly count as one. The plane waves reach 430 eV, with the PAW files Bi_d_GW, O_GW and Zn_GW. The undoped host's Fermi surface for that many carriers comes from fine k-meshes of its primitive cell, in the same method, at 0 K, and gives the rigid bands' values. The unfolded band's shift and slope at one pair of k-points then give the values with the dopant, and those with the same carriers in a uniform background in its place. Those points lie away from the array's Bragg planes, on HSE06's surface for the nearest of 0.5, 1, 2 or 3 carriers in the cell. An ordered array also slows an orbital just by mixing in the host's states that it folds nearby, as a random alloy wouldn't. So the slope is divided by that which the same mixture of up to 14 of the nearest would have in the rigid bands. The Fermi level and the edges keep the array's repulsion between those states, except among nearly level ones, whose mean is taken. The optical mass is ne²/ε₀ωp², with ωp unscreened, so a measured plasma edge lies lower by about √ε∞. It has no enhancement by phonons. None of these functionals has the carriers' dynamical screening, which narrows a real doped crystal's gap, and only the hybrid has part of their exchange. The absorption edge is the lowest vertical transition that the carriers don't block, whether or not it's allowed, with no excitons or band tails. The band that holds no carriers is taken to shift as its edge does. The array folds host states near the conduction edge onto each other, and the dopant's self-consistent potential mixes them. The scattering potential is the root-mean-square matrix element between those that first become nearly level, about 0.54 eV from the edge and 0.40 Å⁻¹ apart, times the cell's volume. Where a second band is nearly level at the same wavevector, the mean includes the element with it too, which may be zero by symmetry. In the Born approximation the rate of scattering between them goes as its square. It isn't a mobility, and says nothing of scattering between other states. It's left out where the dopant mixes them strongly with further levels. Levels are from the doped cell's valence edge, and their ranges are over the k-points that were run. The dopant's own are the states with over a quarter of their weight on it, within the energies that were looked at.", "known_error": "The masses missed our check against measured plasma energies: for 10 pairs of host and dopant, HSE06's median error was 32%, and the meta-GGAs' 19 to 34%. In HSE06, Mo in In₂O₃ got no mass, and counts as a miss. P in Ge was within 1%, Sn in In₂O₃ about 10% too light, C in GaAs 45% too heavy, and Nb in SrTiO₃ 65% too light. Two labs' masses for Al in ZnO themselves differ by a factor of 1.8. The rise of the absorption edge, or of the Fermi level over the valence edge, missed our check: for 10 donors in oxides and GaN, HSE06's was always above the measured one, by a median of 0.24 eV, or 82%, and the meta-GGAs' by 0.23 to 0.29 eV. It had the right order in 39 of the 41 pairs of one lab's samples that differ by over 0.05 eV. The gap's narrowing by carriers missed our check: for Si in β-Ga₂O₃ and Zn in GaAs, HSE06 gave only about 12% of that inferred from measurements, and the meta-GGAs about 5%. Which of a dopant's carriers are bound, and its own levels, weren't checked against measurements, and one dopant in a cell can't be a mixture of charge states. Mo on 6.25% of In₂O₃'s In sites has no free electrons here in HSE06, though measured Mo-doped films have 2 to 5×10²⁰ cm⁻³. In our tests on F in ZnO and Al in Si, a cutoff of 620 eV with finer grids moved the meta-GGAs' change of gap, Fermi level and mass by at most 1%. For Al in 54 atoms of Si, a finer k-mesh moved HSE06's by 3%, 1% and under 1%. The array's shape matters. For 147 dopants in two shapes of cell, scaled to one concentration, r²SCAN's change of gap differed by a median of 0.012 eV (28% of it), and for one in ten by over 0.04 eV, or more than its own size. Between two shapes of cell, for 120 donors and acceptors in r²SCAN, the dopant's effect on the Fermi level differed by a median of 0.006 eV (2% of its depth), and for one in ten by over 0.04 eV (9%). Its effect on the mass differed by under 4% of the mass for nine in ten.", "r²SCAN, a meta-GGA": {"k_mesh": "3×3×3, through Γ", "spin": "It was run without spin.", "outcome": "Each dopant gives 1 free electron to the host's conduction band, or 5.9×10²⁰ cm⁻³.", "undoped_gap_eV": 1.232, "gap_change_eV": 0.191, "conduction_edge": {"shift_eV": 0.184, "weight_kept_percent": 84, "on_the_dopant_percent": 4.0, "split_between": [{"shift_eV": -1.446, "weight_percent": 14}, {"shift_eV": 0.184, "weight_percent": 84}]}, "valence_edge": {"shift_eV": -0.007, "weight_kept_percent": 97, "on_the_dopant_percent": 0.0, "split_between": [{"shift_eV": -0.256, "weight_percent": 12}, {"shift_eV": 0.028, "weight_percent": 84}]}, "free_electrons": {"with_the_dopant": {"fermi_level_above_the_conduction_edge_eV": 0.738, "fermi_level_above_the_valence_edge_eV": 2.161, "absorption_edge's_rise_eV": 1.015, "optical_mass_in_electron_masses": 0.419, "unscreened_plasma_energy_eV": 1.39}, "undoped_in_a_uniform_background": {"gap_change_eV": -0.012, "fermi_level_above_the_conduction_edge_eV": 0.872, "absorption_edge's_rise_eV": 0.946, "optical_mass_in_electron_masses": 0.395, "unscreened_plasma_energy_eV": 1.43}, "undoped_with_rigid_bands": {"fermi_level_above_the_conduction_edge_eV": 0.869, "absorption_edge's_rise_eV": 0.955, "optical_mass_in_electron_masses": 0.395, "optical_mass_by_axis": {"across c": 0.401, "along c": 0.384}, "unscreened_plasma_energy_eV": 1.43, "states_at_the_fermi_level_per_eV_cm3": 1.4e+21}, "rigid_bands'_change_with_spin_orbit_coupling": {"fermi_level's_depth_eV": 0.0, "optical_mass_percent": 0}}, "band_at_the_fermi_surface": {"slope_over_the_undoped_band's": 0.94, "with_only_the_seven_nearest_put_down_to_the_array": 0.93, "with_the_array's_own_slowing": 0.87, "weight_kept_percent": 90, "on_the_dopant_percent": 1.8, "mostly_in_its_shell": "s", "on_the_replaced_atom_when_undoped_percent": 0.6}, "scattering_potential_for_electrons_eV_ang3": 160.0}, "TASK, a meta-GGA made for band gaps": {"k_mesh": "3×3×3, through Γ", "spin": "It was run without spin.", "outcome": "Each dopant gives 1 free electron to the host's conduction band, or 5.9×10²⁰ cm⁻³.", "undoped_gap_eV": 2.066, "gap_change_eV": 0.125, "conduction_edge": {"shift_eV": 0.12, "weight_kept_percent": 90, "on_the_dopant_percent": 2.2, "split_between": [{"shift_eV": -2.296, "weight_percent": 8}, {"shift_eV": 0.12, "weight_percent": 90}]}, "valence_edge": {"shift_eV": -0.005, "weight_kept_percent": 96, "on_the_dopant_percent": 0.0, "split_between": [{"shift_eV": -0.263, "weight_percent": 12}, {"shift_eV": 0.03, "weight_percent": 84}]}, "free_electrons": {"with_the_dopant": {"fermi_level_above_the_conduction_edge_eV": 0.694, "fermi_level_above_the_valence_edge_eV": 2.886, "absorption_edge's_rise_eV": 0.908, "optical_mass_in_electron_masses": 0.423, "unscreened_plasma_energy_eV": 1.38}, "undoped_in_a_uniform_background": {"gap_change_eV": -0.029, "fermi_level_above_the_conduction_edge_eV": 0.793, "absorption_edge's_rise_eV": 0.852, "optical_mass_in_electron_masses": 0.397, "unscreened_plasma_energy_eV": 1.43}, "undoped_with_rigid_bands": {"fermi_level_above_the_conduction_edge_eV": 0.789, "absorption_edge's_rise_eV": 0.877, "optical_mass_in_electron_masses": 0.398, "optical_mass_by_axis": {"across c": 0.404, "along c": 0.386}, "unscreened_plasma_energy_eV": 1.43, "states_at_the_fermi_level_per_eV_cm3": 1.4e+21}}, "band_at_the_fermi_surface": {"slope_over_the_undoped_band's": 0.94, "with_only_the_seven_nearest_put_down_to_the_array": 0.93, "with_the_array's_own_slowing": 0.87, "weight_kept_percent": 91, "on_the_dopant_percent": 1.9, "mostly_in_its_shell": "p", "on_the_replaced_atom_when_undoped_percent": 0.7}, "scattering_potential_for_electrons_eV_ang3": 140.0, "dopant's_own_levels": [{"shell": "p", "lies": "in the conduction band", "mean_eV": 4.14, "range_eV": [4.1, 4.23], "filled_percent": 0, "on_the_dopant_percent": 31}], "energies_looked_at_eV": [-1.1, 5.7]}, "LAK, a meta-GGA made for gaps and bonding": {"k_mesh": "3×3×3, through Γ", "spin": "It was run without spin.", "outcome": "Each dopant gives 1 free electron to the host's conduction band, or 5.9×10²⁰ cm⁻³.", "undoped_gap_eV": 1.463, "gap_change_eV": 0.183, "conduction_edge": {"shift_eV": 0.175, "weight_kept_percent": 86, "on_the_dopant_percent": 3.4, "split_between": [{"shift_eV": -1.678, "weight_percent": 11}, {"shift_eV": 0.175, "weight_percent": 86}]}, "valence_edge": {"shift_eV": -0.008, "weight_kept_percent": 96, "on_the_dopant_percent": 0.0, "split_between": [{"shift_eV": -0.258, "weight_percent": 12}, {"shift_eV": 0.029, "weight_percent": 83}]}, "free_electrons": {"with_the_dopant": {"fermi_level_above_the_conduction_edge_eV": 0.717, "fermi_level_above_the_valence_edge_eV": 2.363, "absorption_edge's_rise_eV": 0.986, "optical_mass_in_electron_masses": 0.423, "unscreened_plasma_energy_eV": 1.38}, "undoped_in_a_uniform_background": {"gap_change_eV": -0.004, "fermi_level_above_the_conduction_edge_eV": 0.836, "absorption_edge's_rise_eV": 0.918, "optical_mass_in_electron_masses": 0.398, "unscreened_plasma_energy_eV": 1.43}, "undoped_with_rigid_bands": {"fermi_level_above_the_conduction_edge_eV": 0.835, "absorption_edge's_rise_eV": 0.921, "optical_mass_in_electron_masses": 0.398, "optical_mass_by_axis": {"across c": 0.403, "along c": 0.388}, "unscreened_plasma_energy_eV": 1.43, "states_at_the_fermi_level_per_eV_cm3": 1.4e+21}}, "band_at_the_fermi_surface": {"slope_over_the_undoped_band's": 0.94, "with_only_the_seven_nearest_put_down_to_the_array": 0.93, "with_the_array's_own_slowing": 0.87, "weight_kept_percent": 91, "on_the_dopant_percent": 1.8, "mostly_in_its_shell": "s", "on_the_replaced_atom_when_undoped_percent": 0.7}, "scattering_potential_for_electrons_eV_ang3": 160.0}, "no_result": {"HSE06": "It wasn't run in this cell."}, "agreement": "The methods agree on the number of free carriers. At the undoped lattice the gap widens in r²SCAN, TASK and LAK. Against the rigid bands', the optical mass changes by no more than 8% in r²SCAN, TASK and LAK."}, "run_times": ["PBEsol relaxation of a doped cell in VASP, 12 runs (32 to 72 atoms): 62 to 1,211 s each on 8 vCPUs (AMD EPYC).", "r²SCAN relaxation of a doped cell in VASP, 5 runs (32 to 144 atoms): 1,693 to 4,331 s each on 32 vCPUs (AMD EPYC, Intel Xeon).", "r²SCAN relaxation of a doped cell in VASP, 5 runs (32 atoms): 680 to 2,148 s each on 16 vCPUs (Intel Xeon).", "r²SCAN bands of the doped cell in VASP (144 atoms): 2,316 s on 32 vCPUs (AMD EPYC).", "r²SCAN bands of the undoped cell in VASP (144 atoms): 1,694 s on 32 vCPUs (AMD EPYC).", "r²SCAN bands of the undoped cell with carriers in a uniform background in VASP (144 atoms): 1,873 s on 32 vCPUs (Intel Xeon).", "TASK bands of the doped cell in VASP (144 atoms): 3,599 s on 32 vCPUs (Intel Xeon).", "TASK bands of the undoped cell in VASP (144 atoms): 2,910 s on 32 vCPUs (Intel Xeon).", "TASK bands of the undoped cell with carriers in a uniform background in VASP (144 atoms): 2,340 s on 32 vCPUs (AMD EPYC).", "LAK bands of the doped cell in VASP (144 atoms): 2,783 s on 32 vCPUs (AMD EPYC).", "LAK bands of the undoped cell in VASP (144 atoms): 3,335 s on 32 vCPUs (AMD EPYC).", "LAK bands of the undoped cell with carriers in a uniform background in VASP (144 atoms): 2,055 s on 32 vCPUs (AMD EPYC).", "r²SCAN stress of the doped cell in VASP (144 atoms): 3,906 s on 32 vCPUs (AMD EPYC).", "r²SCAN stress of the undoped cell in VASP (144 atoms): 1,878 s on 32 vCPUs (Intel Xeon)."]}